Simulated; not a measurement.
{"formula": "Cs2CoCrSe4", "space_group": "Fddd", "property": "relaxed structure and formation energy", "method": {"name": "r²SCAN+rVV10", "program": "dft"}, "notes": ["A learned potential took the relaxation's first steps, and DFT finished it. No distortion of lower symmetry was looked for, except any that an order of spins or orbitals brings, so the crystal may be unstable against one.", "The hull is built from a list of measured and predicted phases of these elements, in the same method. Most of those were relaxed by a learned potential and then loosely by DFT, which in a few left the potential's cell as it was.", "In our tests the cohesive energies of 22 transition metals missed by 0.4 eV per atom on average, and a compound carries its elements' errors in proportion.", "The states at the Fermi level are averaged over about 0.1 eV.", "Our list of phases has no other structure of this formula, so none was compared.", "A non-collinear magnetic order, of which none was calculated, may be lower.", "Without a U, r²SCAN+rVV10 can turn an insulating sulfide or selenide with moments into a metal, as r²SCAN did GaV₄S₈ in our tests, though most such metals had no gap in HSE06 either.", "r²SCAN+rVV10 can give a metal moments that are too large, or that the real one lacks, and can choose the wrong order."], "caution": "Some of these results are doubtful; see the notes after them.", "structure": {"origin_choice": 2, "cell": {"a": 5.829, "b": 13.961, "c": 25.048}, "sites": [["Cs", "16g", 0.125, 0.125, 0.4472], ["Co", "8a", 0.125, 0.125, 0.125], ["Cr", "8b", 0.125, 0.125, 0.625], ["Se", "32h", 0.1205, 0.2818, 0.9265]], "relaxed_in": "r²SCAN+rVV10", "before_relaxation": {"source": "a calculated one from the Alexandria database", "space_group": "Fddd", "origin_choice": 2, "cell": {"a": 5.663, "b": 14.605, "c": 25.84}, "sites": [["Cs", "16g", 0.125, 0.125, 0.4478], ["Co", "8a", 0.125, 0.125, 0.125], ["Cr", "8b", 0.125, 0.125, 0.625], ["Se", "32h", 0.1205, 0.2852, 0.9256]]}}, "values": {"formation_energy_eV_per_atom": -0.925, "energy_above_hull_meV_per_atom": 29, "cohesive_energy_eV_per_atom": 3.56, "band_gap_eV": 0.0, "states_at_fermi_level_per_eV_per_atom": 0.26, "unenhanced_sommerfeld_coefficient_mJ_per_K2_per_mol_of_atoms": 0.62, "density_g_per_cm3": 4.51, "volume_Å3_per_atom": 31.85, "magnetic_order": "antiferromagnetic", "kind_of_order_is_decided_in_this_method": true, "net_moment_μB_per_formula_unit": 0.0, "dimensions_of_bonding": 3, "is_polar": false, "nearest_neighbours_Å": {"Cr–Se": 2.33, "Co–Se": 2.36, "Cs–Se": 3.66}, "neighbours": {"Cs": "8 Se at 3.66 to 3.80 Å", "Co": "4 Se at 2.36 Å and 2 Cr at 2.91 Å [CoSe₄ tetrahedron, angles 102 to 114°]", "Cr": "4 Se at 2.33 Å and 2 Co at 2.91 Å [CrSe₄ tetrahedron, angles 104 to 113°]", "Se": "1 Cr at 2.33 Å, 1 Co at 2.36 Å (Cr–Se–Co 77°) and 4 Cs at 3.66 to 3.80 Å"}, "lowest_mixture_of_other_formulas": [{"formula": "Cs2Co3Se4", "space_group": "Ibam", "share_of_atoms": 0.375, "formation_energy_eV_per_atom": -0.745, "structure_is_by_analogy": true}, {"formula": "CsCr3Se5", "space_group": "C2/m", "share_of_atoms": 0.375, "formation_energy_eV_per_atom": -1.013, "structure_is_by_analogy": true}, {"formula": "Cs2Se2", "space_group": "Pbam", "share_of_atoms": 0.25, "formation_energy_eV_per_atom": -1.179, "structure_is_by_analogy": true}], "energy_above_that_mixture_meV_per_atom": 29}, "notes_on_the_results": {"notes": ["Through its 4 Se, Co shares edges with 2 Cr. Through its 4 Se, Cr shares edges with 2 Co. That count leaves out Cs.", "The formation energy is relative to bcc Cs, ferromagnetic fcc Co (lower in r²SCAN+rVV10 than its usual form), antiferromagnetic bcc Cr and trigonal Se.", "The relaxed crystal is itself among the listed phases, one from Alexandria.", "In its magnetic order, a distortion shifts atoms by up to 0.01 Å, which is averaged out in the structure that is given.", "It has no gap, as the valence and conduction bands overlap, by at least 0.69 eV."], "on_the_method": {"known_error": "On compounds with a large volume per atom in our tests, it missed measured formation enthalpies by 0.06 eV per atom and volumes by 1.7% on average. Its competing phases and elements may have used any of our builds. Put on one zero, their energies agreed within 0.13 meV per atom in nine of ten, but about one magnetic run in fifty ended in another state."}}, "run_times": {"relaxation_and_ground_state": ["The learned potential PET-OMat, first guess at the structure, which DFT may not use (16 atoms): 13 s on 4 vCPUs (AMD EPYC).", "r²SCAN+rVV10 single point, 2 runs (16 atoms): 22 s (48 k-points, light settings) and 49 s (20 k-points, spin-polarised) on 4 vCPUs (Intel Xeon).", "r²SCAN+rVV10 single point, 18 runs (spin-polarised): from 13 s (32 atoms, 24 k-points, light settings) to 2.5 min (32 atoms, 120 k-points) on 16 vCPUs, summing to 14 min.", "r²SCAN+rVV10 relaxation, 7 runs (spin-polarised): from 20 s (16 atoms, 48 k-points, 2 steps) to 5.0 min (32 atoms, 40 k-points, 9 steps) on 16 vCPUs, summing to 15 min.", "r²SCAN+rVV10 single point, 3 runs (16 atoms, 48 k-points, spin-polarised, light settings): 40 to 49 s each on 16 vCPUs (Intel Xeon), summing to 2.2 min.", "r²SCAN+rVV10 single point with band energies, 2 runs (32 atoms, 120 k-points, spin-polarised): 5.9 min (bands at 99 k-points) and 9.9 min (bands at 26 k-points) on 16 vCPUs (Intel Xeon).", "Together these used 13 vCPU-hours."]}}